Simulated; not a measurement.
{"formula": "Ca2Pt3O8", "space_group": "R-3m", "property": "elastic stiffness", "method": {"name": "r²SCAN, from the stresses under strains of about 1% with the atoms relaxed, at 0 K", "program": "dft", "known_error": "In our tests of r²SCAN on semiconductors and insulators without moments, the bulk modulus was typically 6% from the measured one (167 crystals), and the shear modulus 4%, mostly too high (57)."}, "notes": ["The constants are the independent ones, in Voigt's notation, with x along a and y in the plane of a and b.", "The first three moduli are a polycrystal's, as Hill's means of Reuss's and Voigt's bounds, and they give the sound speeds and the Debye temperature. The hydrostatic bulk modulus is a single crystal's, in the limit of zero pressure. The minimum conductivity is Cahill's estimate of what vibrations alone would carry in the same solid fully disordered, at high temperature, and isn't the crystal's.", "An elastically stable crystal can still have unstable vibrations.", "The values leave out spin–orbit coupling.", "The remaining notes are on the crystal's structure and ground state.", "In our tests on compounds of Rh, Ir, Pd, Pt or Au with oxygen or a halogen, the gap in r²SCAN was typically 30 to 50% narrower than HSE06's, which may itself be too wide."], "caution": "The crystal's structure or ground state is in some doubt; see the notes after the results.", "values": {"bulk_modulus_GPa": 133, "shear_modulus_GPa": 46.8, "young_modulus_GPa": 126, "poisson_ratio": 0.34, "elastically_stable": true, "elastic_constants_GPa": {"C11": 246, "C12": 118, "C13": 85.3, "C33": 167, "C44": 31.8, "C14": -8.1}, "density_g_per_cm3": 7.67, "hydrostatic_bulk_modulus_GPa": 130, "bulk_modulus_bounds_GPa": [130, 137], "shear_modulus_bounds_GPa": [43.5, 50.2], "universal_anisotropy_index": 0.84, "bulk_over_shear_modulus": 2.85, "young_moduli_along_x_y_z_GPa": [171, 171, 127], "linear_compressibilities_along_x_y_z_per_TPa": [1.77, 1.77, 4.17], "longitudinal_sound_speed_km_per_s": 5.05, "transverse_sound_speed_km_per_s": 2.47, "mean_sound_speed_km_per_s": 2.78, "debye_temperature_K": 350, "minimum_lattice_thermal_conductivity_W_per_m_K": 1.0}, "structure": {"cell": {"a": 6.223, "c": 15.366}, "sites": [["Ca", "6c", 0, 0, 0.3548], ["Pt", "9d", 0.5, 0, 0.5], ["O", "6c", 0, 0, 0.1045], ["O", "18h", 0.149, 0.851, 0.2377]], "relaxed_in": "r²SCAN", "starting_structure": "a measured one from the Crystallography Open Database"}, "ground_state": {"method": "r²SCAN", "program": "dft", "energy_above_hull_meV_per_atom": 0, "magnetic_order": "none"}, "notes_on_the_results": {"notes": ["The remaining notes are on the crystal's structure and ground state.", "Learned potentials relaxed some other structures of this formula and put them higher, and DFT didn't calculate them, so one may still be lower."]}, "run_times": {"this_property": ["r²SCAN relaxation in a fixed cell for the elastic constants, 4 runs (13 atoms, 5×5×5 k-mesh): from 8 s (3 steps) to 10 s (4 steps) on 16 vCPUs (AMD EPYC), summing to 35 s.", "r²SCAN relaxation in a fixed cell for the elastic constants (13 atoms, 5×5×5 k-mesh, 1 step): 8 s on 4 vCPUs (AMD EPYC).", "Together these used 9.9 vCPU-minutes."]}}